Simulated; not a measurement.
{"formula": "Li8FeO6", "space_group": "P-1", "property": "relaxed structure and formation energy", "method": {"name": "r²SCAN+U (U = 2.5 eV on Fe)", "program": "dft", "known_error": "On oxides and halides with a U in our tests, it missed measured formation enthalpies by 0.03 eV per atom and volumes by 1% on average. Its competing phases and elements may have used any of our builds. Put on one zero, their energies agreed within 0.13 meV per atom in nine of ten, but about one magnetic run in fifty ended in another state."}, "notes": ["A learned potential took the relaxation's first steps, and DFT finished it. No distortion of lower symmetry was looked for, except any that an order of spins or orbitals brings, so the crystal may be unstable against one.", "The hull is built from a list of measured and predicted phases of these elements, in the same method. Most of those were relaxed by a learned potential and then loosely by DFT, which in a few left the potential's cell as it was.", "The energies of the metals with a U, and of O₂, F₂ and Cl₂, each have a shift that is fitted to measured formation enthalpies.", "A label such as Li1 counts that element's sites, in the structure's order.", "The formation energy is relative to bcc Li, Fe's fitted energy and O₂'s fitted energy.", "Its gap is called direct or indirect in the zone of the magnetic cell, which is twice as large as the crystal's primitive cell and folds its bands.", "In our tests on oxides, the gap in r²SCAN with a U missed measured ones by 0.5 eV on average, and was about as often too wide as too narrow.", "r²SCAN+U can choose the wrong magnetic order, or give one to a crystal that really has none."], "caution": "Some of these results are doubtful; see the notes after them.", "values": {"formation_energy_eV_per_atom": -1.939, "energy_above_hull_meV_per_atom": 28, "band_gap_eV": 1.0, "gap_is_direct": false, "least_direct_gap_eV": 1.06, "density_g_per_cm3": 2.81, "volume_Å3_per_atom": 8.16, "magnetic_order": "antiferromagnetic", "kind_of_order_is_decided_in_this_method": true, "net_moment_μB_per_formula_unit": 0.0, "dimensions_of_bonding": 3, "is_polar": false, "nearest_neighbours_Å": {"Li–O": 1.85, "Fe–O": 1.9}, "neighbours": {"Li1 and Li2": "4 O at 1.87 to 2.09 Å [LiO₄, with angles of 90 to 127°]", "Li3": "6 O (5 at 2.01 to 2.30 and 1 at 2.58 Å) and 6 Li at 2.34 to 2.58 Å [LiO₆ octahedron, uneven bonds, angles 75 to 100°]", "Li4": "4 O at 1.85 to 1.98 Å [LiO₄ tetrahedron, angles 100 to 118°]", "Fe": "6 O (4 at 1.90 and 2 at 2.21 Å) [FeO₆ octahedron, uneven bonds]", "O1": "6 Li (5 at 1.89 to 2.13 and 1 at 2.58 Å) and 1 Fe at 1.90 Å", "O2": "6 Li at 1.90 to 2.30 Å and 1 Fe at 1.90 Å", "O3": "6 Li at 1.85 to 2.08 Å and 1 Fe at 2.21 Å"}, "shortest_distances_of_other_pairs_Å": {"Li–Li": 2.26, "Li–Fe": 2.58}, "lowest_mixture_of_other_formulas": [{"formula": "Li2O", "space_group": "Fm-3m", "share_of_atoms": 0.4, "formation_energy_eV_per_atom": -2.031, "structure_is_from": "the Materials Project"}, {"formula": "Li5FeO4", "space_group": "Pbca", "share_of_atoms": 0.333, "formation_energy_eV_per_atom": -2.015, "structure_is_from": "the Materials Project"}, {"formula": "Li3FeO4", "space_group": "P2/c", "share_of_atoms": 0.267, "formation_energy_eV_per_atom": -1.812, "structure_is_by_analogy": true}], "energy_above_that_mixture_meV_per_atom": 28}, "structure": {"cell": {"a": 5.247, "b": 5.289, "c": 5.734, "alpha": 62.78, "beta": 89.96, "gamma": 63.48}, "sites": [["Li", "2i", 0.1005, 0.4172, 0.341], ["Li", "2i", 0.231, 0.8676, 0.6429], ["Li", "2i", 0.3727, 0.3091, 0.0249], ["Li", "2i", 0.4868, 0.7425, 0.3581], ["Fe", "1a", 0, 0, 0], ["O", "2i", 0.1028, 0.126, 0.2312], ["O", "2i", 0.2175, 0.1543, 0.7642], ["O", "2i", 0.4008, 0.5104, 0.2402]], "relaxed_in": "r²SCAN+U (U = 2.5 eV on Fe)", "before_relaxation": {"source": "a calculated one from the Alexandria database", "space_group": "P-1", "cell": {"a": 5.345, "b": 5.39, "c": 5.841, "alpha": 62.6, "beta": 89.89, "gamma": 63}, "sites": [["Li", "2i", 0.0989, 0.4175, 0.3421], ["Li", "2i", 0.232, 0.865, 0.6442], ["Li", "2i", 0.3704, 0.3076, 0.0263], ["Li", "2i", 0.4868, 0.7424, 0.3581], ["Fe", "1a", 0, 0, 0], ["O", "2i", 0.103, 0.1274, 0.2321], ["O", "2i", 0.2198, 0.1532, 0.7624], ["O", "2i", 0.3955, 0.5163, 0.2377]]}}, "notes_on_the_results": {"notes": ["Through their 4 O, Li1, Li2 and Li4 each share edges with 5 Li and 1 Fe, and corners with 10 Li (Li–O–Li 93 to 168°) and 2 Fe. Through its 6 O, Li3 shares edges with 9 Li and 3 Fe, and corners with 12 Li (Li–O–Li 117 to 168°). Through its 6 O, Fe shares edges with 12 Li, and corners with 12 Li.", "Another structure of this formula, one from the Materials Project in space group Cmc2_1, lies 11 meV per atom above the crystal.", "Occupations of the d shells' natural orbitals, out of 1 for each spin, with U = 2.5 eV on Fe: Fe, majority 1.00 × 3, 0.99, 0.71 and minority 0.38, 0.32, 0.16, 0.14 × 2.", "The electrons with a U may settle in several states, and this is the lowest that a search found in this cell."]}, "run_times": {"relaxation_and_ground_state": ["The learned potential PET-OMat, first guess at the structure, which DFT may not use (15 atoms): 9 s on 4 vCPUs (AMD EPYC).", "r²SCAN+U single point, 4 runs (15 atoms): from 10 s (120 k-points, light settings) to 52 s (80 k-points, spin-polarised) on 4 vCPUs (Intel Xeon), summing to 2.1 min.", "r²SCAN+U single point, 19 runs (spin-polarised): from 5 s (30 atoms, 24 k-points, light settings) to 32 s (30 atoms, 196 k-points) on 16 vCPUs, summing to 4.2 min.", "r²SCAN+U search for the lowest filling of the orbitals, 2 runs (spin-polarised, light settings): 10 s (30 atoms, 12 k-points) and 72 s (15 atoms, 3×3×3 k-mesh) on 4 vCPUs (Intel Xeon).", "r²SCAN+U relaxation (15 atoms, 180 k-points, spin-polarised, 6 steps): 20 s on 16 vCPUs (AMD EPYC).", "r²SCAN+U single point with band energies, 3 runs (30 atoms, 196 k-points, spin-polarised): from 34 s (bands at 60 k-points) to 51 s (bands at 146 k-points) on 16 vCPUs (Intel Xeon), summing to 2.1 min.", "Together these used 2.0 vCPU-hours."]}}